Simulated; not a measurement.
{"material": "amorphous Hf₆₇Lu₁₈Ta₉La₆ oxide", "nominal_atomic_percent": {"Hf": 22.91, "La": 2.05, "Lu": 6.15, "O": 65.81, "Ta": 3.08}, "how_its_cells_were_made": "The learned potential PET-MAD-S 1.6 cooled 6 melts of about 100 atoms (starting temperature 4100 to 4500 K) at 91 to 290 K/ps, with its pressure corrected to DFT's, to 45% of their starting temperature, and then to 300 K in a few ps. VASP, in r²SCAN+rVV10 without spin, then relaxed each glass's atoms and volume at 0 K. Springs kept the hot anions from pairing. So fast a quench leaves more disorder than a real glass has, and the composition may really crystallise or unmix.", "cell": "Number 6 of 6. One cell's values scatter about the glass's.", "atoms_in_the_cell": {"Hf": 23, "La": 2, "Lu": 6, "O": 68, "Ta": 4}, "structure": {"method": "A learned potential's quench, last relaxed in r²SCAN+rVV10 by our DFT code.", "cubic_cell_side_angstrom": 11.008, "positions_angstrom": {"Hf": [[6.08, 2.82, 7.82], [2.59, 9.66, 4.5], [7.0, 4.83, 10.35], [10.18, 4.42, 0.66], [6.71, 5.01, 4.73], [1.54, 3.61, 2.9], [7.97, 8.14, 5.43], [10.1, 10.84, 3.63], [1.69, 5.6, 7.26], [3.61, 1.09, 2.8], [10.41, 5.23, 4.84], [0.15, 8.33, 5.69], [10.76, 1.34, 0.36], [5.19, 8.02, 0.07], [0.88, 7.03, 2.37], [3.06, 8.3, 8.27], [7.85, 0.95, 10.0], [7.45, 2.75, 1.94], [5.49, 7.65, 3.35], [0.99, 1.8, 5.44], [6.48, 9.76, 8.41], [9.79, 3.44, 8.29], [5.56, 10.72, 5.07]], "La": [[0.04, 11.0, 8.14], [9.45, 7.07, 8.5]], "Lu": [[4.24, 5.09, 1.62], [8.26, 2.13, 5.21], [8.58, 6.97, 1.99], [4.94, 2.14, 10.84], [7.18, 10.4, 2.01], [2.32, 10.14, 0.32]], "O": [[1.71, 1.7, 3.53], [7.5, 6.76, 3.84], [9.09, 8.06, 10.77], [10.22, 6.81, 3.52], [9.51, 6.96, 6.0], [8.92, 10.92, 0.4], [4.82, 1.79, 6.64], [4.38, 8.8, 4.57], [3.57, 3.16, 2.55], [7.01, 2.87, 9.78], [3.68, 0.8, 0.78], [8.03, 2.88, 7.36], [0.21, 10.37, 10.38], [2.16, 8.81, 6.44], [6.63, 8.23, 1.7], [4.19, 7.5, 1.84], [5.94, 0.82, 8.91], [5.15, 7.86, 8.65], [7.19, 6.19, 8.73], [8.35, 0.84, 3.11], [2.17, 5.52, 2.36], [5.61, 6.11, 0.05], [6.3, 9.61, 10.42], [4.85, 10.12, 7.11], [10.54, 6.31, 1.0], [6.7, 1.19, 0.81], [5.88, 4.39, 6.44], [6.89, 3.17, 3.8], [8.14, 4.91, 1.28], [1.06, 3.83, 4.99], [3.33, 3.91, 10.92], [5.92, 3.7, 1.0], [0.3, 3.98, 9.87], [1.37, 1.44, 10.06], [1.51, 7.02, 8.59], [7.63, 8.54, 7.32], [9.21, 2.57, 0.97], [6.28, 6.76, 5.98], [0.8, 2.99, 1.09], [0.08, 0.06, 1.86], [5.36, 4.48, 8.84], [2.75, 10.24, 2.54], [7.12, 0.51, 5.9], [2.07, 1.08, 7.01], [9.5, 9.38, 4.94], [3.66, 6.35, 7.27], [9.22, 9.19, 2.31], [10.64, 5.02, 7.36], [2.24, 3.86, 8.03], [10.19, 1.62, 4.58], [10.71, 2.16, 7.06], [8.64, 4.42, 5.18], [9.01, 4.77, 9.85], [0.84, 8.56, 1.05], [2.74, 10.29, 8.8], [9.71, 1.73, 9.55], [3.34, 8.47, 10.43], [5.54, 0.46, 3.15], [10.6, 4.37, 2.9], [1.01, 6.42, 5.57], [10.64, 8.85, 7.56], [0.71, 10.66, 5.09], [3.7, 2.03, 9.09], [5.21, 5.63, 3.5], [8.31, 10.61, 8.67], [3.58, 0.39, 4.84], [1.17, 8.41, 3.81], [6.79, 9.29, 4.16]], "Ta": [[2.07, 3.19, 9.78], [3.72, 0.67, 7.75], [5.56, 6.08, 7.65], [10.12, 9.34, 0.59]]}}, "density": {"method": "The volume that VASP's r²SCAN+rVV10 gave after the learned potential's quench.", "known_error": "It was 4% from the measured density (root mean square) in 45 oxide glasses and dense films.", "g_per_cm3": 9.02}, "thermal_conductivity": {"method": "Calculated by the harmonic theory of Allen and Feldman, in r²SCAN+rVV10 without spin, by our plane-wave PAW DFT code. That relaxed the cell's atoms again at its volume, to 0.003 eV/Å, and found its force constants by perturbation theory, at 500 eV and Γ. They were interpolated to 4×4×4 wavevectors, with the long-ranged forces of the Born charges. A mode's diffusivity sums its couplings to the others by the heat flux, and we gave that sum's delta function a Gaussian's standard deviation of 1.1 meV, which is four spacings of the lower half of the modes. The modes have Bose–Einstein statistics, and the structure is frozen at every temperature. Anharmonicity, the long free paths of sound waves, any electrons' heat and a film's interfaces are left out.", "known_error": "It usually reads low, and it failed its check on films. For about 55 bulk oxide glasses at room temperature, it gave a median 0.8 of the measured value, and 0.65 to 1.1 for eight in ten. About a quarter of those were measured as diffusivities, which we multiplied by our own heat capacities. For 19 oxide and nitride films the median was 0.8 too, but that range was 0.5 to 1.6, and it predicted the changes between one laboratory's films no better than assuming none. In–Zn and In–Ga–Zn oxides read 0.45 to 0.75, and no oxide of Hf or Zr could be checked. Other temperatures are nearly unchecked, and the cold values can be much lower still, as Si₃N₄'s was at 100 K.", "cautions": ["Some of these results are doubtful; see the notes after them."], "at_300_k_w_per_m_k": 0.779, "along_x_y_and_z_at_300_k_w_per_m_k": [0.773, 0.822, 0.74], "by_temperature_w_per_m_k": {"100 K": 0.395, "150 K": 0.534, "200 K": 0.642, "250 K": 0.721, "300 K": 0.779, "400 K": 0.85, "500 K": 0.891, "600 K": 0.915}, "notes_on_the_results": {"cautions": ["In this cell, some interpolated modes away from Γ are imaginary, and are left out."]}}, "dielectric_response": {"method": "Perturbation theory in r²SCAN+rVV10 by our DFT code, on a shifted 2×2×2 mesh, with the ions' part from the harmonic modes at Γ. One soft mode can dominate that part in a cell.", "known_error": "These weren't themselves checked against measurements. In 356 oxide cells both constants were a median 2% above those of a method in VASP, whose static constant erred by about 25% against measured oxides. That one was 1.6 to 1.8 times too high for five of nine films with much La or Zr, and only 0.4 to 0.6 of the four highest measured constants, those of Nb₂O₅, SrTa₂O₆, LaLuO₃ and a bismuth borate.", "electronic_dielectric_constant": 4.24, "static_dielectric_constant": 20.8, "mean_born_charges_e": {"Hf": 4.88, "La": 4.36, "Lu": 3.85, "O": -2.46, "Ta": 5.73}}, "notes_on_the_results": {"remarks": ["1 of the 6 melts showed Bragg peaks at first, and ended amorphous only when cooled again, faster."]}, "run_times": ["r²SCAN+rVV10 relaxation, perturbation theory with a field and Allen–Feldman sums in our DFT code (103 atoms): 919 s on 16 vCPUs (AMD EPYC)."]}